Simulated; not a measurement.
{"formula": "RuTe2", "space_group": "Pa-3", "property": "point defect", "of": {"defect": "interstitial H"}, "method": {"name": "HSE06 supercell at one k-point, with the atoms held where r²SCAN left them after a search in PBEsol, and corrected for its size", "program": "VASP 6.6.1, with our DFT code for the band gap and the permittivities, and pydefect 0.10.1 for the correction", "known_error": "Hydrogen's levels were 0.09 eV from measured ones on average in eight semiconductors."}, "notes": ["This method can miss carriers that trap themselves on low-spin Co in its oxides, so it may miss one on Ru here, and a shallow level may in truth be deep.", "Only the nearest neighbours are listed, so longer bonds may be left out.", "A shallow level's depth isn't the hybrid's own, since the model takes its mass and permittivity from the study in r²SCAN.", "The remaining notes are on the crystal's structure and ground state.", "A real form can lie above another if it is made at high pressure or temperature. DFT can also misrank two forms, as r²SCAN puts rutile above anatase, and hcp Co above bcc."], "caution": "Some of these results are doubtful; see the notes after them.", "values": {"host_band_gap_eV": 0.74, "stable_charges": [1, 0], "transition_levels": [{"charges": "+1/0", "above_valence_band_eV": 0.74, "below_conduction_band_eV": 0.0, "kind": "shallow donor"}]}, "structure": {"cell": {"a": 6.442}, "sites": [["Ru", "4a", 0, 0, 0], ["Te", "8c", 0.3734, 0.3734, 0.3734]], "relaxed_in": "r²SCAN", "starting_structure": "a measured one from the Crystallography Open Database"}, "ground_state": {"method": "r²SCAN", "program": "our DFT code", "energy_above_hull_meV_per_atom": 11, "magnetic_order": "none"}, "notes_on_the_results": {"notes": ["Charges from +1 to −1 were calculated, in a supercell of 48 atoms whose images lie 11.2 Å apart. There, at one mean-value k-point, away from Γ, VASP relaxed nine defect structures with PBEsol, and then, with r²SCAN, the best at each charge that the defect held. A relaxation stops, often at its first step in the second functional, once it is predicted to gain under 4 meV more in the first or 8 meV in the second, and that gain is counted. One that runs out of steps may have up to 50 meV left. The size correction (after Kumagai and Oba) uses a static permittivity of 23, from our DFT code's perturbation theory with r²SCAN. That functional gives this crystal a direct gap of only 0.51 eV, so the permittivity is a rough one, from a coarse k-mesh that avoids the points of high symmetry.", "VASP then ran HSE06 on two of the defect's structures and on the perfect cell, with the atoms held. Those are the states that were stable in r²SCAN or might become so, and the hybrid hasn't tested any other charge. The valence-band top is the perfect cell's highest level, moved by r²SCAN's step from its k-point to the true top, and the gap of 0.7 eV is HSE06's by our DFT code. These values leave out spin–orbit coupling, which narrows the ground state's gap by 0.02 eV.", "As the Fermi level rises through the gap, the defect's charge goes from +1 to 0. (+1/0) is shallow: no deeper state of its electron was found, and a hydrogen-like model with a calculated band mass of 0.28 free-electron masses binds it by under 0.01 eV. No negative state was found to be stable in the gap.", "Counting from the valence-band top, the study from r²SCAN's energies, in the same gap, has (+1/0) shallow, under 0.01 eV from the conduction-band bottom by a hydrogen-like model.", "At a charge of +1, it has 1 Ru at 1.57 Å.", "In HSE06 some of the charge is in a band at a charge of 0, so that state is left out.", "These further numbers aren't settled. A state at a charge of 0 isn't counted, since some of the charge is in a band. If it is counted, then by HSE06's own states, at +1 and 0, (+1/0) lies 0.50 eV inside the conduction band. The energy of so spread an electron depends on the cell. At its one k-point, the perfect crystal's lowest empty level lies 0.69 eV above the conduction-band bottom, and the electron gains up to 0.12 eV by exchange with itself.", "The remaining notes are on the crystal's structure and ground state.", "The crystal lies 11 meV per atom above another structure of this formula, a measured one (COD 1528256) in space group Pnnm.", "In r²SCAN, a gap as narrow as this crystal's is often half the real one, or less."]}, "run_times": {"this_property": ["Our DFT code, r²SCAN single point (12 atoms, 32 k-points): 6 s on 4 vCPUs (AMD EPYC).", "Our DFT code, HSE06 single point with band energies (12 atoms, 54 k-points, bands at 2 k-points): 60 s on 16 vCPUs (AMD EPYC).", "Our DFT code, HSE06 single point (12 atoms, 54 k-points): 33 s on 16 vCPUs (AMD EPYC).", "Our DFT code, r²SCAN single point with band energies (12 atoms, 5×5×5 k-mesh, bands at 4 k-points): 8 s on 4 vCPUs (AMD EPYC).", "Our DFT code, r²SCAN DFPT permittivity and Born charges with their ground state (12 atoms, 32 k-points): 7.3 min on 4 vCPUs (AMD EPYC).", "Our DFT code, r²SCAN DFPT Γ-point phonons with their ground state (12 atoms, 32 k-points): 5.4 min on 16 vCPUs (AMD EPYC).", "pydefect, finite-size charge corrections, 10 runs: 1 to 3 s each on 4 vCPUs, summing to 24 s.", "Its runs, timed or not, include those on the perfect crystal, and the semilocal search for the defect's structures."]}}